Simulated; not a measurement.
{"formula": "Rb2AcUS4", "space_group": "P2/m", "property": "effective masses", "method": {"name": "r²SCAN+rVV10 without spin–orbit coupling or phonons, as the bare bands' conductivity masses, averaged over each edge's carriers at 300 K", "program": "The DFT code and BoltzTraP2 26.3.1", "known_error": "We have no test on magnets or on f bands, whose masses depend strongly on the functional."}, "notes": ["A carrier's mass is the harmonic mean over directions.", "The distance to the next band is the least at one k-point, among the states within 0.1 eV of the edge.", "A density-of-states mass is that of one band with both spins which would hold as many carriers.", "The moments are held in their order, which a real crystal may have lost at 300 K. Another order, even of nearly the same energy, can halve or double a heavy mass.", "Values are capped at 50 mₑ. A heavier mass is only rough, and the interpolation's noise can make it far too light.", "In reality an actinide's 5f bands are much changed by spin–orbit coupling and by correlation, which are left out, so the figures for any edge that is made of them are only a rough guide.", "Coordinates of k are in the reciprocal axes of the conventional cell.", "The remaining notes are on the crystal's structure and ground state.", "A partly filled 5f shell has several states in r²SCAN, and a calculation can end in one that is up to 0.1 eV per atom above the lowest, with another gap and another ranking of the magnetic orders.", "The ground state's moments on uranium are the spins alone, without the orbital moments that spin–orbit coupling brings. The real moments on uranium, and their order, may be quite different, or they may vanish.", "r²SCAN puts the filled 5f levels of uranium too high and the empty ones too low, so the real gap may be much wider than r²SCAN's.", "With spin–orbit coupling a gap in r²SCAN+rVV10 is usually too narrow, so it needn't be nearer the real one than the gap without.", "r²SCAN+rVV10 can choose the wrong magnetic order, or give one to a crystal that really has none."], "caution": "Some of these results are doubtful; see the notes after them.", "structure": {"cell": {"a": 7.467, "b": 4.307, "c": 8.02, "beta": 108.08}, "sites": [["Rb", "1a", 0, 0, 0], ["Rb", "1e", 0.5, 0.5, 0], ["Ac", "1f", 0, 0.5, 0.5], ["U", "1g", 0.5, 0, 0.5], ["S", "2m", 0.2475, 0, 0.7055], ["S", "2n", 0.2792, 0.5, 0.3012]], "relaxed_in": "r²SCAN+rVV10", "starting_structure": "a calculated one from the Alexandria database"}, "values": {"electron_mass_mₑ": 0.49, "electron_masses_by_direction_mₑ": {"along b": 0.35, "normal to the bc plane": 0.53, "along c": 0.76}, "electron_density_of_states_mass_mₑ": 0.42, "effective_density_of_conduction_states_at_300_K_per_cm3": 6.9e+18, "conduction_bottom_at": "zone-boundary point k = (0.5, 0.5, −0.5)", "distance_to_the_next_conduction_band_of_its_spin_eV": 0.05, "distance_to_the_conduction_bottom_of_the_other_spin_eV": 0.25, "hole_mass_mₑ": 2.2, "hole_masses_by_direction_mₑ": {"along b": 0.76, "along a": 24, "normal to the ab plane": "over 50"}, "hole_density_of_states_mass_mₑ": 3.5, "effective_density_of_valence_states_at_300_K_per_cm3": 1.7e+20, "valence_top_at": "Γ", "distance_to_the_next_valence_band_of_its_spin_eV": 0.06, "distance_to_the_valence_top_of_the_other_spin_eV": 2.73}, "ground_state": {"method": "r²SCAN+rVV10", "program": "dft", "energy_above_hull_meV_per_atom": 13, "magnetic_order": "ferromagnetic", "kind_of_order_is_decided_in_this_method": false}, "notes_on_the_results": {"notes": ["Spin–orbit coupling, which is left out, takes much of r²SCAN+rVV10's gap, so the real masses may be far from these, and even several times lighter.", "Holes, whose edge lies at Γ: 0.76 mₑ along b, 24.5 along a and 350 normal to the ab plane, with a harmonic mean of 2.20. Their density-of-states mass, that of one band with both spins which would hold as many carriers as all their valleys do, is 3.54 mₑ. At the edge's own wavevector, the next band of its spin lies 0.15 eV lower. Among the states within 0.1 eV of the edge, that vertical distance falls to about 0.06 eV. The other spin's edge lies about 2.73 eV lower.", "HSE06 puts the valence top at zone-boundary point k = (0.5, 0.5, −0.5), so the holes' masses may differ from these.", "The gap of these bands, 0.17 eV, is well under HSE06's, 1.00, so their edges may be other states than the real ones, or have other shapes.", "The remaining notes are on the crystal's structure and ground state.", "The magnetic order is undecided, since the lowest states are too close to rank with confidence.", "The gap depends on the order: in r²SCAN+rVV10 and on the same k-points, another state, with opposed spins and no net moment, has a gap that is 0.07 eV wider."]}, "run_times": {"this_property": ["r²SCAN+rVV10 single point with band energies, 6 runs (8 atoms, 160 k-points, spin-polarised): from 1.7 min (bands at 105 k-points) to 4.5 min (bands at 320 k-points) on 16 vCPUs, summing to 18 min.", "BoltzTraP2, band interpolation and Boltzmann transport (8 atoms, 7 bands, 665 irreducible k-points): 32 s on 4 vCPUs (AMD EPYC).", "Together these used 4.7 vCPU-hours."]}}